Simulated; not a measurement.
{"material": "amorphous SiO₂/largely crystalline HfO₂ with an oxide layer of Mo, at 3.6×10¹⁴ cations/cm²", "family": "thinner and thicker dipole layers between amorphous silica and largely crystalline hafnia", "design": {"dopant": "Mo", "codopant": null, "share": 50, "cations": 4}, "added_cations_1e14_per_cm2": {"Mo": 3.63}, "method": "Learned potentials made this structure. NEP89 quenched the two films, and PET-MAD relaxed them, and then, with every mass set to 25 u, melted the middle of the stack at 5000 K, held it at 3200 K for 4.5 ps, cooled it to 1400 K in 9 ps and then to 100 K, and relaxed it. r²SCAN at 500 eV (PAW, Γ point, dipole correction) then relaxed it for up to 12 steps, towards 0.12 eV/Å. Atoms tagged 0 stayed where the potentials put them, and those tagged 2 moved as one body. The undoped stacks' and crystalline oxides' values were calculated beforehand in the DFT code, with the same PAW files. A threshold shift is the vacuum step of a blank, which is the same stack with a layer of HfO₂, less this stack's. The blank's layer has as many cations as this one. What HSE06 adds to the blank is taken from a blank with eight. No cell was tested for whether bonds still join the silica to the hafnia.", "check_against_measurements": "At this dose the method failed its check. With La, Al and Y, mean shifts from the blank were 0.165 V off, where predicting no shift gives 0.166, though the three came out in the measured order. From the stack with no layer, which wasn't the check's zero, they were 0.05 V off. The measured values were interpolated or scaled from other doses, and the other elements and quantities are unchecked at this one. No measured shift was compared for Mo.", "limits": "There is no silicon channel, gate metal or fixed charge, and the layer was put at the interface by hand. The potentials have no explicit long-range electrostatics. PET-MAD's energies favour large dipoles more than r²SCAN's do, so it probably exaggerates differences between layers. The slab's free faces can set its gap. The melt's height is fixed by an assumed volume for each oxide, which the added thickness mostly repeats.", "note": "This is one small glass. Its step scatters from glass to glass by 0.6 to 1.2 V, depending on the layer, so only the mean of many is a prediction. A state's shares are as the DFT code divides it among the atoms, and another division would give other shares.", "zero_of_the_shifts": "The blank only adds HfO₂ to HfO₂, which should shift nothing, yet its vacuum step lies 0.21 ± 0.05 V from that of the stack with no layer, for an unknown cause. So the zero of these shifts is unsure by about that much, and those from the blank were mostly more negative than the measured ones. This layer's mean shift is negative from the blank and positive from the stack with no layer, so the calculation doesn't show which way it moves a threshold.", "r2SCAN": {"vacuum_step_hafnia_less_silica_eV": -2.276, "slab_gap_eV": 2.611, "highest_filled_state_shares": {"O": 0.96, "Si": 0.02, "Hf": 0.02, "Mo": 0.0}, "lowest_empty_state_shares": {"O": 0.38, "Si": 0.0, "Hf": 0.05, "Mo": 0.57}, "threshold_shift_V": 0.879, "largest_force_left_eV_per_angstrom": 0.094, "dopants": {"Mo": {"effective_coordination_number": 3.93, "oxygen_bond_angstrom": 1.789, "share_of_its_oxygens_on_Si": 0.24, "share_of_its_oxygens_on_Hf": 0.47}}, "Si_O_Si_bridges": 43, "oxygens_on_one_Si": 10, "O_O_bonds": 0}, "structure_from_the_learned_potentials": {"cell_angstrom": [10.5, 10.5, 29.0], "elements": "O Si Si Si O O O Si O O O Si Si O Si O Si Si Si O Si O O Si O O O Si Si O O O O O Si O O Si O O Si O O O O Si O O Si O O O O Si O Si O O O Si Si O O Si O O O O O O O O O O O O O O O Hf O O O Hf O O O Hf O O Hf O Hf O O O O Hf O O O Hf O O Hf O O Hf Hf Hf O O O Hf O Hf O O O O O Hf Hf Hf Hf O O O Hf Hf O O Hf O O O Hf Hf Hf O Hf O O O Mo O O O O O O O O Mo Mo O Mo O O O", "tags": "0011110000011011100100011010011000111010011111001101010011111000110111101221211111121212122121112112222112212112212122121212211112221222112122211111111111111111", "positions_angstrom": [[3.377, 3.662, 6.04], [4.443, 4.417, 7.024], [7.096, 6.511, 9.243], [2.466, 9.384, 15.053], [7.477, 7.339, 12.682], [1.8, 6.95, 12.354], [4.053, 10.207, 8.489], [3.452, 9.07, 7.486], [10.32, 10.194, 5.854], [0.429, 7.787, 7.137], [9.6, 4.135, 7.351], [2.768, 10.361, 12.162], [4.682, 0.286, 9.856], [0.727, 4.237, 5.396], [6.366, 4.526, 11.571], [4.029, 1.728, 9.776], [0.91, 7.989, 11.5], [1.226, 7.245, 8.485], [0.24, 4.218, 8.47], [5.2, 6.688, 14.701], [5.361, 7.169, 6.968], [0.87, 9.965, 8.308], [9.397, 2.346, 5.363], [8.35, 8.11, 11.51], [0.76, 1.396, 10.061], [4.699, 8.564, 6.582], [7.946, 4.074, 11.676], [9.644, 3.925, 5.764], [10.428, 0.563, 8.984], [1.53, 9.477, 11.636], [9.046, 10.333, 9.433], [4.219, 6.012, 6.901], [7.773, 5.666, 7.996], [6.551, 6.678, 5.976], [1.38, 2.351, 11.235], [5.16, 3.597, 11.0], [9.874, 3.84, 9.786], [0.819, 9.331, 6.808], [9.136, 8.637, 14.476], [2.749, 7.837, 8.323], [1.814, 3.294, 6.243], [8.141, 7.471, 10.026], [2.289, 1.414, 12.175], [3.079, 9.99, 13.691], [5.784, 8.734, 17.866], [4.834, 5.178, 14.266], [6.019, 4.172, 6.631], [0.948, 5.666, 8.581], [7.838, 0.299, 10.424], [6.317, 0.335, 9.829], [9.992, 1.498, 7.73], [9.871, 7.986, 11.989], [1.41, 1.772, 5.832], [3.919, 3.289, 9.999], [2.364, 9.515, 6.358], [7.235, 5.285, 6.486], [3.286, 5.139, 13.724], [2.402, 3.501, 10.633], [0.746, 7.728, 9.926], [9.162, 3.161, 11.098], [5.223, 4.462, 17.252], [4.112, 3.984, 8.548], [5.928, 7.349, 8.496], [10.37, 1.303, 6.149], [6.39, 5.687, 10.44], [8.348, 1.772, 10.858], [1.483, 3.366, 7.841], [7.828, 9.647, 11.562], [4.088, 10.112, 11.22], [5.892, 4.783, 13.103], [4.938, 4.272, 15.65], [8.346, 4.826, 5.37], [7.241, 0.757, 14.064], [3.422, 5.354, 21.82], [10.421, 0.102, 21.817], [8.889, 1.537, 19.969], [6.921, 7.881, 21.63], [5.27, 6.752, 20.018], [10.418, 6.217, 18.065], [3.678, 7.952, 19.571], [3.479, 6.936, 17.805], [1.692, 4.173, 19.706], [1.601, 1.543, 19.845], [10.422, 3.88, 23.205], [8.567, 9.217, 19.985], [8.67, 2.586, 23.577], [3.79, 4.337, 18.116], [1.671, 1.216, 22.099], [8.676, 3.897, 18.906], [5.171, 7.838, 23.585], [3.422, 3.878, 23.202], [8.324, 7.757, 17.99], [5.173, 1.215, 22.099], [2.007, 5.725, 15.983], [1.717, 6.982, 19.807], [3.733, 8.988, 15.951], [3.42, 2.627, 21.616], [8.937, 10.466, 18.472], [0.274, 9.446, 18.567], [1.675, 5.026, 23.636], [3.421, 0.1, 21.814], [8.672, 6.472, 22.117], [1.671, 2.586, 23.57], [8.495, 10.078, 16.561], [1.886, 5.548, 18.023], [8.672, 10.282, 23.633], [10.422, 5.356, 21.824], [6.873, 8.067, 19.56], [10.421, 9.135, 23.212], [1.675, 0.32, 17.874], [3.089, 9.635, 18.652], [5.172, 2.584, 23.571], [10.414, 2.631, 21.618], [8.387, 5.796, 17.648], [5.172, 5.025, 23.635], [10.123, 7.72, 19.462], [10.413, 7.882, 21.63], [8.669, 7.839, 23.592], [6.999, 0.716, 18.568], [6.92, 2.629, 21.617], [6.143, 3.337, 17.929], [8.671, 1.219, 22.102], [7.103, 2.53, 19.444], [5.174, 6.467, 22.113], [6.923, 3.878, 23.205], [5.238, 9.412, 20.064], [6.106, 5.847, 17.446], [8.178, 2.099, 16.289], [4.97, 0.162, 18.416], [3.422, 9.134, 23.208], [6.924, 5.354, 21.822], [1.673, 10.281, 23.63], [10.495, 2.964, 19.441], [5.17, 10.281, 23.631], [1.669, 7.839, 23.584], [8.673, 5.027, 23.637], [4.958, 7.603, 16.462], [3.264, 2.816, 19.476], [6.922, 9.133, 23.211], [3.372, 1.526, 17.947], [1.672, 6.468, 22.113], [6.922, 0.101, 21.817], [3.419, 7.879, 21.628], [8.502, 6.508, 20.027], [9.88, 2.943, 16.333], [7.919, 6.481, 15.651], [1.6, 8.032, 14.732], [10.305, 1.479, 17.836], [6.509, 8.933, 15.265], [0.727, 3.661, 17.537], [0.029, 2.924, 11.986], [1.606, 10.419, 15.963], [5.539, 0.703, 16.404], [7.699, 7.791, 14.5], [7.184, 0.555, 15.733], [5.089, 1.766, 19.923], [1.772, 6.214, 14.2], [0.175, 2.553, 14.921], [9.193, 4.556, 16.172], [0.28, 5.503, 13.973]]}, "structure_after_r2SCAN": {"cell_angstrom": [10.5, 10.5, 29.0], "elements": "O Si Si Si O O O Si O O O Si Si O Si O Si Si Si O Si O O Si O O O Si Si O O O O O Si O O Si O O Si O O O O Si O O Si O O O O Si O Si O O O Si Si O O Si O O O O O O O O O O O O O O O Hf O O O Hf O O O Hf O O Hf O Hf O O O O Hf O O O Hf O O Hf O O Hf Hf Hf O O O Hf O Hf O O O O O Hf Hf Hf Hf O O O Hf Hf O O Hf O O O Hf Hf Hf O Hf O O O Mo O O O O O O O O Mo Mo O Mo O O O", "tags": "0011110000011011100100011010011000111010011111001101010011111000110111101221211111121212122121112112222112212112212122121212211112221222112122211111111111111111", "positions_angstrom": [[3.377, 3.662, 6.04], [4.443, 4.417, 7.024], [7.11, 6.526, 9.231], [2.582, 9.505, 15.041], [7.546, 7.399, 12.7], [1.898, 7.091, 12.372], [4.053, 10.207, 8.489], [3.452, 9.07, 7.486], [10.32, 10.194, 5.854], [0.429, 7.787, 7.137], [9.6, 4.135, 7.351], [2.791, 10.427, 12.132], [4.702, 0.297, 9.835], [0.727, 4.237, 5.396], [6.383, 4.556, 11.565], [4.095, 1.758, 9.776], [0.956, 8.062, 11.488], [1.226, 7.245, 8.485], [0.24, 4.218, 8.47], [5.458, 6.863, 14.698], [5.361, 7.169, 6.968], [0.87, 9.965, 8.308], [9.397, 2.346, 5.363], [8.396, 8.139, 11.492], [0.756, 1.404, 10.06], [4.699, 8.564, 6.582], [7.948, 4.068, 11.662], [9.644, 3.925, 5.764], [10.428, 0.563, 8.984], [1.53, 9.566, 11.621], [9.053, 10.327, 9.43], [4.219, 6.012, 6.901], [7.773, 5.666, 7.996], [6.551, 6.678, 5.976], [1.374, 2.377, 11.217], [5.129, 3.66, 11.045], [9.877, 3.836, 9.783], [0.819, 9.331, 6.808], [9.263, 8.773, 14.411], [2.749, 7.837, 8.323], [1.814, 3.294, 6.243], [8.158, 7.489, 10.02], [2.314, 1.475, 12.159], [3.146, 10.082, 13.654], [5.98, 8.979, 17.862], [5.008, 5.368, 14.282], [6.019, 4.172, 6.631], [0.948, 5.666, 8.581], [7.847, 0.302, 10.412], [6.335, 0.315, 9.811], [9.992, 1.498, 7.73], [9.917, 8.016, 11.97], [1.41, 1.772, 5.832], [3.926, 3.313, 10.004], [2.364, 9.515, 6.358], [7.235, 5.285, 6.486], [3.453, 5.37, 13.774], [2.394, 3.518, 10.602], [0.787, 7.738, 9.934], [9.163, 3.158, 11.088], [5.442, 4.697, 17.264], [4.112, 3.984, 8.548], [5.928, 7.349, 8.496], [10.37, 1.303, 6.149], [6.416, 5.703, 10.431], [8.349, 1.772, 10.85], [1.483, 3.366, 7.841], [7.857, 9.669, 11.567], [4.1, 10.138, 11.199], [5.988, 4.872, 13.106], [5.12, 4.493, 15.678], [8.346, 4.826, 5.37], [7.457, 0.885, 14.021], [3.649, 5.643, 21.808], [10.648, 0.392, 21.805], [9.123, 1.806, 19.956], [7.148, 8.17, 21.618], [5.495, 7.024, 20.014], [10.645, 6.451, 18.094], [3.9, 8.221, 19.546], [3.714, 7.164, 17.816], [1.921, 4.436, 19.727], [1.82, 1.802, 19.837], [10.649, 4.169, 23.194], [8.788, 9.481, 19.952], [8.897, 2.875, 23.565], [4.022, 4.581, 18.139], [1.898, 1.506, 22.088], [8.899, 4.149, 18.863], [5.398, 8.127, 23.573], [3.649, 4.167, 23.19], [8.549, 7.985, 17.967], [5.4, 1.504, 22.088], [2.166, 5.941, 16.01], [1.945, 7.271, 19.808], [3.883, 9.075, 15.87], [3.647, 2.916, 21.604], [9.163, 10.732, 18.455], [0.5, 9.702, 18.557], [1.902, 5.315, 23.624], [3.648, 0.389, 21.802], [8.898, 6.761, 22.105], [1.898, 2.875, 23.558], [8.708, 10.29, 16.548], [2.118, 5.797, 18.01], [8.899, 10.572, 23.622], [10.649, 5.645, 21.812], [7.1, 8.311, 19.54], [10.648, 9.424, 23.2], [1.903, 0.573, 17.853], [3.33, 9.885, 18.589], [5.399, 2.874, 23.56], [10.641, 2.92, 21.607], [8.641, 6.026, 17.623], [5.399, 5.314, 23.623], [10.356, 7.986, 19.446], [10.64, 8.172, 21.619], [8.896, 8.129, 23.58], [7.24, 1.008, 18.525], [7.147, 2.918, 21.605], [6.371, 3.561, 17.902], [8.898, 1.508, 22.09], [7.331, 2.791, 19.43], [5.401, 6.756, 22.101], [7.15, 4.167, 23.193], [5.474, 9.697, 20.044], [6.316, 6.079, 17.47], [8.445, 2.32, 16.176], [5.206, 0.43, 18.397], [3.649, 9.423, 23.197], [7.151, 5.643, 21.81], [1.9, 10.57, 23.619], [10.732, 3.234, 19.426], [5.398, 10.57, 23.62], [1.896, 8.129, 23.572], [8.9, 5.316, 23.626], [5.207, 7.826, 16.448], [3.478, 3.071, 19.469], [7.149, 9.422, 23.199], [3.595, 1.788, 17.929], [1.899, 6.758, 22.102], [7.15, 0.39, 21.805], [3.646, 8.168, 21.616], [8.723, 6.788, 20.026], [10.14, 3.17, 16.313], [8.097, 6.63, 15.66], [1.654, 8.19, 14.752], [10.531, 1.718, 17.808], [6.702, 9.107, 15.273], [0.995, 3.87, 17.562], [0.025, 2.93, 11.985], [1.808, 10.585, 15.976], [5.768, 0.894, 16.363], [7.834, 7.919, 14.482], [7.418, 0.76, 15.696], [5.319, 2.04, 19.911], [1.899, 6.383, 14.201], [0.508, 2.783, 14.947], [9.534, 4.812, 16.173], [0.446, 5.594, 13.982]]}, "run_times": ["melt and quench of 2 cells with the learned potential PET-MAD, 64 runs (160 atoms): 2,015 to 5,347 s each on 4 vCPUs (AMD EPYC, Intel Xeon).", "r²SCAN relaxation, 128 runs (160 atoms): 120 to 696 s each on 16 vCPUs (AMD EPYC, Intel Xeon).", "HSE06 single point, 4 runs (160 atoms): 704 to 788 s each on 16 vCPUs (AMD EPYC, Intel Xeon)."]}